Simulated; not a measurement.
{"formula": "IOF3", "space_group": "P2_12_12_1", "property": "infrared spectrum", "method": {"name": "r²SCAN+rVV10, from the harmonic vibrations at Γ and the Born charges, with the response to a field in r²SCAN", "program": "dft", "known_error": "In our tests of r²SCAN on 200 measured infrared and Raman lines of 41 crystals, half of the frequencies were within 1.6% and nine in ten within 7%, soft ones worst, but no intensity was compared with a measurement."}, "notes": ["By symmetry, the optical modes are 15A, seen in Raman spectra alone; and 14B1 + 14B2 + 14B3, seen in both Raman and infrared spectra.", "Only a few kinds of bond are examined in naming a mode's motion, so it may also stretch others.", "The lines are at their harmonic, transverse frequencies. Stability away from Γ wasn't calculated. Intensities are areas, averaged over directions and for a mole of the formula as it's written. A relative one has the largest as 100, and is null where symmetry forbids the line. Brackets give the direction of the field that is absorbed. Only the main shares of the kinetic energy are given.", "The values leave out spin–orbit coupling.", "The remaining notes are on the crystal's structure and ground state.", "The gap of a halide in r²SCAN+rVV10 is typically 25 to 35% too narrow, by our tests.", "With spin–orbit coupling a gap in r²SCAN+rVV10 is usually too narrow, so it needn't be nearer the real one than the gap without."], "caution": "The crystal's structure or ground state is in some doubt; see the notes after the results.", "structure": {"cell": {"a": 4.954, "b": 5.37, "c": 11.132}, "sites": [["I", "4a", 0.1563, 0.0667, 0.0903], ["O", "4a", 0.1854, 0.6578, 0.5315], ["F", "4a", 0.0335, 0.2813, 0.2197], ["F", "4a", 0.038, 0.0081, 0.6839], ["F", "4a", 0.1787, 0.1222, 0.4611]], "relaxed_in": "r²SCAN+rVV10", "starting_structure": "a calculated one from the Materials Project"}, "values": {"infrared_active_lines": 42, "strongest_line_cm-1": 481, "its_intensity_km_per_mol": 555, "total_intensity_km_per_mol": 2356, "highest_polar_longitudinal_frequency_cm-1": 848, "lines": [{"frequency_cm-1": 34, "symmetry": "A", "relative_intensity": null, "raman_active": true, "kinetic_energy": "I 61%, F 28%"}, {"frequency_cm-1": 55, "symmetry": "B1 (∥ c)", "relative_intensity": 1, "raman_active": true, "kinetic_energy": "I 59%, F 28%"}, {"frequency_cm-1": 60, "symmetry": "A", "relative_intensity": null, "raman_active": true, "kinetic_energy": "F 69%, I 20%"}, {"frequency_cm-1": 61, "symmetry": "B3 (∥ a)", "relative_intensity": 1, "raman_active": true, "kinetic_energy": "F 69%, I 20%"}, {"frequency_cm-1": 64, "symmetry": "B2 (∥ b)", "relative_intensity": 0, "raman_active": true, "kinetic_energy": "I 56%, F 35%"}, {"frequency_cm-1": 81, "symmetry": "A", "relative_intensity": null, "raman_active": true, "kinetic_energy": "F 54%, I 38%"}, {"frequency_cm-1": 87, "symmetry": "B1 (∥ c)", "relative_intensity": 0, "raman_active": true, "kinetic_energy": "F 92%"}, {"frequency_cm-1": 91, "symmetry": "B2 (∥ b)", "relative_intensity": 0, "raman_active": true, "kinetic_energy": "F 78%"}, {"frequency_cm-1": 93, "symmetry": "B3 (∥ a)", "relative_intensity": 1, "raman_active": true, "kinetic_energy": "F 48%, I 44%"}, {"frequency_cm-1": 100, "symmetry": "A", "relative_intensity": null, "raman_active": true, "kinetic_energy": "F 83%, I 16%"}, {"frequency_cm-1": 101, "symmetry": "B2 (∥ b)", "relative_intensity": 0, "raman_active": true, "kinetic_energy": "F 85%"}, {"frequency_cm-1": 105, "symmetry": "B3 (∥ a)", "relative_intensity": 1, "raman_active": true, "kinetic_energy": "F 73%"}, {"frequency_cm-1": 121, "symmetry": "B1 (∥ c)", "relative_intensity": 0, "raman_active": true, "kinetic_energy": "F 70%, O 17%"}, {"frequency_cm-1": 124, "symmetry": "B1 (∥ c)", "relative_intensity": 2, "raman_active": true, "kinetic_energy": "F 59%, I 40%"}, {"frequency_cm-1": 125, "symmetry": "A", "relative_intensity": null, "raman_active": true, "kinetic_energy": "F 71%, O 18%"}, {"frequency_cm-1": 136, "symmetry": "B3 (∥ a)", "relative_intensity": 0, "raman_active": true, "kinetic_energy": "F 59%, I 21%, O 20%"}, {"frequency_cm-1": 136, "symmetry": "A", "relative_intensity": null, "raman_active": true, "kinetic_energy": "F 58%, O 30%"}, {"frequency_cm-1": 137, "symmetry": "B2 (∥ b)", "relative_intensity": 0, "raman_active": true, "kinetic_energy": "F 70%, I 25%"}, {"frequency_cm-1": 164, "symmetry": "B2 (∥ b)", "relative_intensity": 0, "raman_active": true, "kinetic_energy": "F 88%"}, {"frequency_cm-1": 166, "symmetry": "B3 (∥ a)", "relative_intensity": 7, "raman_active": true, "kinetic_energy": "F 72%, O 25%"}, {"frequency_cm-1": 172, "symmetry": "A", "relative_intensity": null, "raman_active": true, "kinetic_energy": "F 76%, I 23%"}, {"frequency_cm-1": 175, "symmetry": "B1 (∥ c)", "relative_intensity": 2, "raman_active": true, "kinetic_energy": "F 86%"}, {"frequency_cm-1": 184, "symmetry": "B2 (∥ b)", "relative_intensity": 5, "raman_active": true, "kinetic_energy": "F 69%, I 29%"}, {"frequency_cm-1": 185, "symmetry": "B3 (∥ a)", "relative_intensity": 14, "raman_active": true, "kinetic_energy": "F 78%, I 21%"}, {"frequency_cm-1": 204, "symmetry": "B1 (∥ c)", "relative_intensity": 6, "raman_active": true, "kinetic_energy": "F 82%"}, {"frequency_cm-1": 235, "symmetry": "A", "relative_intensity": null, "raman_active": true, "kinetic_energy": "F 93%"}, {"frequency_cm-1": 238, "symmetry": "B3 (∥ a)", "relative_intensity": 0, "raman_active": true, "kinetic_energy": "F 91%"}, {"frequency_cm-1": 239, "symmetry": "B2 (∥ b)", "relative_intensity": 5, "raman_active": true, "kinetic_energy": "F 76%, I 19%"}, {"frequency_cm-1": 243, "symmetry": "B1 (∥ c)", "relative_intensity": 0, "raman_active": true, "kinetic_energy": "F 62%, I 30%"}, {"frequency_cm-1": 248, "symmetry": "B2 (∥ b)", "relative_intensity": 1, "raman_active": true, "kinetic_energy": "F 77%, I 17%"}, {"frequency_cm-1": 255, "symmetry": "B1 (∥ c)", "relative_intensity": 2, "raman_active": true, "kinetic_energy": "F 93%"}, {"frequency_cm-1": 264, "symmetry": "A", "relative_intensity": null, "raman_active": true, "kinetic_energy": "F 45%, O 37%, I 17%"}, {"frequency_cm-1": 271, "symmetry": "B3 (∥ a)", "relative_intensity": 21, "raman_active": true, "kinetic_energy": "F 48%, O 43%"}, {"frequency_cm-1": 285, "symmetry": "A", "relative_intensity": null, "raman_active": true, "kinetic_energy": "F 44%, I 41%"}, {"frequency_cm-1": 288, "symmetry": "B3 (∥ a)", "relative_intensity": 6, "raman_active": true, "kinetic_energy": "F 51%, I 45%"}, {"frequency_cm-1": 349, "symmetry": "B1 (∥ c)", "relative_intensity": 2, "raman_active": true, "kinetic_energy": "O 65%, F 25%"}, {"frequency_cm-1": 353, "symmetry": "B2 (∥ b)", "relative_intensity": 0, "raman_active": true, "kinetic_energy": "O 66%, F 24%"}, {"frequency_cm-1": 370, "symmetry": "A", "relative_intensity": null, "raman_active": true, "kinetic_energy": "O 75%, F 17%"}, {"frequency_cm-1": 373, "symmetry": "B3 (∥ a)", "relative_intensity": 9, "raman_active": true, "kinetic_energy": "O 74%, F 20%"}, {"frequency_cm-1": 435, "symmetry": "B2 (∥ b)", "relative_intensity": 0, "raman_active": true, "kinetic_energy": "O 83%, F 16%"}, {"frequency_cm-1": 435, "symmetry": "B1 (∥ c)", "relative_intensity": 0, "raman_active": true, "kinetic_energy": "O 83%, F 15%"}, {"frequency_cm-1": 481, "symmetry": "B1 (∥ c)", "relative_intensity": 100, "raman_active": true, "kinetic_energy": "F 74%, I 25%", "motion": "stretches I–F"}, {"frequency_cm-1": 510, "symmetry": "A", "relative_intensity": null, "raman_active": true, "kinetic_energy": "F 86%", "motion": "stretches I–F"}, {"frequency_cm-1": 510, "symmetry": "B2 (∥ b)", "relative_intensity": 0, "raman_active": true, "kinetic_energy": "F 98%", "motion": "stretches I–F"}, {"frequency_cm-1": 522, "symmetry": "A", "relative_intensity": null, "raman_active": true, "kinetic_energy": "F 86%", "motion": "stretches I–F"}, {"frequency_cm-1": 525, "symmetry": "B3 (∥ a)", "relative_intensity": 5, "raman_active": true, "kinetic_energy": "F 87%", "motion": "stretches I–F"}, {"frequency_cm-1": 526, "symmetry": "B1 (∥ c)", "relative_intensity": 3, "raman_active": true, "kinetic_energy": "F 91%", "motion": "stretches I–F"}, {"frequency_cm-1": 534, "symmetry": "B2 (∥ b)", "relative_intensity": 69, "raman_active": true, "kinetic_energy": "F 72%, I 22%", "motion": "stretches I–F"}, {"frequency_cm-1": 549, "symmetry": "B3 (∥ a)", "relative_intensity": 37, "raman_active": true, "kinetic_energy": "F 87%", "motion": "stretches I–F"}, {"frequency_cm-1": 574, "symmetry": "B1 (∥ c)", "relative_intensity": 15, "raman_active": true, "kinetic_energy": "F 88%", "motion": "stretches I–F"}, {"frequency_cm-1": 601, "symmetry": "A", "relative_intensity": null, "raman_active": true, "kinetic_energy": "F 84%", "motion": "stretches I–F"}, {"frequency_cm-1": 609, "symmetry": "B3 (∥ a)", "relative_intensity": 23, "raman_active": true, "kinetic_energy": "F 83%", "motion": "stretches I–F"}, {"frequency_cm-1": 622, "symmetry": "B2 (∥ b)", "relative_intensity": 1, "raman_active": true, "kinetic_energy": "F 80%, I 19%", "motion": "stretches I–F"}, {"frequency_cm-1": 712, "symmetry": "A", "relative_intensity": null, "raman_active": true, "kinetic_energy": "O 85%", "motion": "stretches I–O"}, {"frequency_cm-1": 713, "symmetry": "B3 (∥ a)", "relative_intensity": 44, "raman_active": true, "kinetic_energy": "O 84%", "motion": "stretches I–O"}, {"frequency_cm-1": 805, "symmetry": "B1 (∥ c)", "relative_intensity": 16, "raman_active": true, "kinetic_energy": "O 85%", "motion": "stretches I–O"}, {"frequency_cm-1": 824, "symmetry": "B2 (∥ b)", "relative_intensity": 22, "raman_active": true, "kinetic_energy": "O 87%", "motion": "stretches I–O"}]}, "ground_state": {"method": "r²SCAN+rVV10", "program": "dft", "energy_above_hull_meV_per_atom": 6, "magnetic_order": "none"}, "notes_on_the_results": {"notes": ["The Born charges, as means over directions and each element's atoms, are 4.96 for I, −1.67 for O and −1.10 for F. A line's dipole needn't follow from the mean Born charges, since their principal values run from −3.53 to −0.64 for O and from −2.76 to −0.36 for F.", "The remaining notes are on the crystal's structure and ground state.", "Learned potentials relaxed some other structures of this formula and put them higher, and DFT didn't calculate them, so one may still be lower."]}, "run_times": {"this_property": ["r²SCAN+rVV10 finite-difference Γ-point phonons with their ground state (20 atoms, 32 k-points): 97 s on 16 vCPUs (AMD EPYC).", "r²SCAN DFPT permittivity and Born charges with their ground state (20 atoms, 32 k-points, further k-points of its own for the field's response): 19 s on 16 vCPUs (AMD EPYC).", "Together these used 31 vCPU-minutes."]}}